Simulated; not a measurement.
{"series": "Core levels after a step on several surfaces: first HfCl₄ binds at X–H and loses Cl as HCl; and in this step N₂H₄ replaces the grafted group's Cl with NHNH₂, releasing HCl", "what_changes": "the surface", "about": "These values are gathered from the members' own records, and the series may have further members that aren't given here. A pair of members is compared in the methods that have both. The methods disagree on it if two put it in opposite orders, each by more than any stated margin, and it's otherwise too close to tell if one is within that margin. Signs are counted likewise. A percentage is null where the mean size is within the margin. Agreement between methods doesn't show that they're right.", "quantities": [{"quantity": "Hf 4f7/2 binding energy from the clean face's vacuum level, in eV", "methods_and_checks": ["Plane-wave PAW DFT in VASP 6.6.1, as the difference of total energies with and without a core hole, corrected on a surface for the hole's periodic images. Each functional takes the same structure, which r²SCAN+rVV10 in our DFT code relaxed, mostly from a learned potential's proposal. Each element's binding energies are tied to one measured line, so the functionals' agreement on their size shows little, and it's their changes between members that test them. The runs have a frozen core, and on our test molecules r²SCAN's 2p shifts of Al, Si, P and S were on average 6 to 7% larger than all-electron PySCF's, by up to 0.6 eV, and some metals' were off by as large a share or more. A small shift whose initial- and final-state parts nearly cancel can be off by a larger one. A member with unlike atoms of an element gives the sort that its note names. Unless the quantity names an element, that atom can be of another element from one member to the next, as the one that binds comes first. Outside metals each face has its own zero, its vacuum level, so a change of binding energy between faces includes that of their potentials, and spectra wouldn't show it as it stands. Members can differ in their site and coverage, and their own records have the known errors."], "members": [{"member": "α-cristobalite SiO₂(101) with 4.9 single silanols per nm²", "note": "4f7/2 of Hf in Cl2H3HfN2, bonded to 2 N and 2 Cl, and to 2 O of the surface; its sort is unchecked against measurements", "r²SCAN": 22.63, "HSE06": 22.64, "PBEsol": 22.23}, {"member": "β-Si₃N₄(0001) with 6.0 NH₂ and 6.0 NH per nm²", "note": "4f7/2 of Hf in Cl2H3HfN2, bonded to 2 N and 2 Cl, and to 4 N of the surface; its sort is unchecked against measurements", "r²SCAN": 19.99, "HSE06": 19.96, "PBEsol": 19.61}], "agreement": {"margin": 0.1, "all methods": {"on_each_member's_sign": {"agree": 2, "disagree": 0}, "on_each_pair's_order": {"agree": 1, "disagree": 0}}, "HSE06 against r²SCAN": {"on_each_member's_sign": {"agree": 2, "disagree": 0}, "on_each_pair's_order": {"agree": 1, "disagree": 0}, "mean_difference": -0.01, "mean_absolute_difference_as_percent_of_the_mean_size": 0.1, "mean_absolute_difference_in_changes_between_members_as_percent_of_their_mean_size": 1.5}, "PBEsol against r²SCAN": {"on_each_member's_sign": {"agree": 2, "disagree": 0}, "on_each_pair's_order": {"agree": 1, "disagree": 0}, "mean_difference": -0.39, "mean_absolute_difference_as_percent_of_the_mean_size": 1.8, "mean_absolute_difference_in_changes_between_members_as_percent_of_their_mean_size": 0.8}}}, {"quantity": "Cl 2p3/2 binding energy from the clean face's vacuum level, in eV", "methods_and_checks": ["Plane-wave PAW DFT in VASP 6.6.1, as the difference of total energies with and without a core hole, corrected on a surface for the hole's periodic images. Each functional takes the same structure, which r²SCAN+rVV10 in our DFT code relaxed, mostly from a learned potential's proposal. Each element's binding energies are tied to one measured line, so the functionals' agreement on their size shows little, and it's their changes between members that test them. The runs have a frozen core, and on our test molecules r²SCAN's 2p shifts of Al, Si, P and S were on average 6 to 7% larger than all-electron PySCF's, by up to 0.6 eV, and some metals' were off by as large a share or more. A small shift whose initial- and final-state parts nearly cancel can be off by a larger one. A member with unlike atoms of an element gives the sort that its note names. Unless the quantity names an element, that atom can be of another element from one member to the next, as the one that binds comes first. Outside metals each face has its own zero, its vacuum level, so a change of binding energy between faces includes that of their potentials, and spectra wouldn't show it as it stands. Members can differ in their site and coverage, and their own records have the known errors."], "members": [{"member": "α-cristobalite SiO₂(101) with 4.9 single silanols per nm²", "note": "2p3/2 of Cl in Cl2H3HfN2, bonded to Hf; its sort is unchecked against measurements", "r²SCAN": 204.47, "HSE06": 204.5, "PBEsol": 204.49}, {"member": "β-Si₃N₄(0001) with 6.0 NH₂ and 6.0 NH per nm²", "note": "2p3/2 of Cl in Cl2H3HfN2, bonded to Hf; its sort is unchecked against measurements", "r²SCAN": 202.04, "HSE06": 202.02, "PBEsol": 202.11}], "agreement": {"margin": 0.1, "all methods": {"on_each_member's_sign": {"agree": 2, "disagree": 0}, "on_each_pair's_order": {"agree": 1, "disagree": 0}}, "HSE06 against r²SCAN": {"on_each_member's_sign": {"agree": 2, "disagree": 0}, "on_each_pair's_order": {"agree": 1, "disagree": 0}, "mean_difference": 0.005, "mean_absolute_difference_as_percent_of_the_mean_size": 0.0, "mean_absolute_difference_in_changes_between_members_as_percent_of_their_mean_size": 2.1}, "PBEsol against r²SCAN": {"on_each_member's_sign": {"agree": 2, "disagree": 0}, "on_each_pair's_order": {"agree": 1, "disagree": 0}, "mean_difference": 0.045, "mean_absolute_difference_as_percent_of_the_mean_size": 0.0, "mean_absolute_difference_in_changes_between_members_as_percent_of_their_mean_size": 2.1}}}, {"quantity": "N 1s binding energy from the clean face's vacuum level, in eV", "methods_and_checks": ["Plane-wave PAW DFT in VASP 6.6.1, as the difference of total energies with and without a core hole, corrected on a surface for the hole's periodic images. Each functional takes the same structure, which r²SCAN+rVV10 in our DFT code relaxed, mostly from a learned potential's proposal. Each element's binding energies are tied to one measured line, so the functionals' agreement on their size shows little, and it's their changes between members that test them. The runs have a frozen core, and on our test molecules r²SCAN's 2p shifts of Al, Si, P and S were on average 6 to 7% larger than all-electron PySCF's, by up to 0.6 eV, and some metals' were off by as large a share or more. A small shift whose initial- and final-state parts nearly cancel can be off by a larger one. A member with unlike atoms of an element gives the sort that its note names. Unless the quantity names an element, that atom can be of another element from one member to the next, as the one that binds comes first. Outside metals each face has its own zero, its vacuum level, so a change of binding energy between faces includes that of their potentials, and spectra wouldn't show it as it stands. Members can differ in their site and coverage, and their own records have the known errors."], "members": [{"member": "α-cristobalite SiO₂(101) with 4.9 single silanols per nm²", "note": "1s of N in Cl2H3HfN2, bonded to H, N and Hf; its sort is unchecked against measurements", "r²SCAN": 404.65, "HSE06": 404.71, "PBEsol": 404.74}, {"member": "β-Si₃N₄(0001) with 6.0 NH₂ and 6.0 NH per nm²", "note": "1s of N in Cl2H3HfN2, bonded to H, N and Hf; its sort is unchecked against measurements", "r²SCAN": 402.2, "HSE06": 402.24, "PBEsol": 402.33}], "agreement": {"margin": 0.1, "all methods": {"on_each_member's_sign": {"agree": 2, "disagree": 0}, "on_each_pair's_order": {"agree": 1, "disagree": 0}}, "HSE06 against r²SCAN": {"on_each_member's_sign": {"agree": 2, "disagree": 0}, "on_each_pair's_order": {"agree": 1, "disagree": 0}, "mean_difference": 0.05, "mean_absolute_difference_as_percent_of_the_mean_size": 0.0, "mean_absolute_difference_in_changes_between_members_as_percent_of_their_mean_size": 0.8}, "PBEsol against r²SCAN": {"on_each_member's_sign": {"agree": 2, "disagree": 0}, "on_each_pair's_order": {"agree": 1, "disagree": 0}, "mean_difference": 0.11, "mean_absolute_difference_as_percent_of_the_mean_size": 0.0, "mean_absolute_difference_in_changes_between_members_as_percent_of_their_mean_size": 1.6}}}, {"quantity": "shift from the substrate's own line, of a surface atom that the species has changed, in eV", "methods_and_checks": ["Plane-wave PAW DFT in VASP 6.6.1, as the difference of total energies with and without a core hole, corrected on a surface for the hole's periodic images. Each functional takes the same structure, which r²SCAN+rVV10 in our DFT code relaxed, mostly from a learned potential's proposal. Each element's binding energies are tied to one measured line, so the functionals' agreement on their size shows little, and it's their changes between members that test them. The runs have a frozen core, and on our test molecules r²SCAN's 2p shifts of Al, Si, P and S were on average 6 to 7% larger than all-electron PySCF's, by up to 0.6 eV, and some metals' were off by as large a share or more. A small shift whose initial- and final-state parts nearly cancel can be off by a larger one. A member with unlike atoms of an element gives the sort that its note names. Unless the quantity names an element, that atom can be of another element from one member to the next, as the one that binds comes first. Outside metals each face has its own zero, its vacuum level, so a change of binding energy between faces includes that of their potentials, and spectra wouldn't show it as it stands. Members can differ in their site and coverage, and their own records have the known errors."], "members": [{"member": "α-cristobalite SiO₂(101) with 4.9 single silanols per nm²", "note": "1s of surface O bonded to Si, and to Hf of the species; its sort is unchecked against measurements", "r²SCAN": -1.01, "HSE06": -1.02, "PBEsol": -0.96}, {"member": "β-Si₃N₄(0001) with 6.0 NH₂ and 6.0 NH per nm²", "note": "1s of surface N bonded to 2 Si, and to Hf of the species; its sort is unchecked against measurements", "r²SCAN": -0.63, "HSE06": -0.62, "PBEsol": -0.57}], "agreement": {"margin": 0.1, "all methods": {"on_each_member's_sign": {"agree": 2, "disagree": 0}, "on_each_pair's_order": {"agree": 1, "disagree": 0}}, "HSE06 against r²SCAN": {"on_each_member's_sign": {"agree": 2, "disagree": 0}, "on_each_pair's_order": {"agree": 1, "disagree": 0}, "mean_difference": 0.0, "mean_absolute_difference_as_percent_of_the_mean_size": 1.2, "mean_absolute_difference_in_changes_between_members_as_percent_of_their_mean_size": 5.3}, "PBEsol against r²SCAN": {"on_each_member's_sign": {"agree": 2, "disagree": 0}, "on_each_pair's_order": {"agree": 1, "disagree": 0}, "mean_difference": 0.055, "mean_absolute_difference_as_percent_of_the_mean_size": 6.7, "mean_absolute_difference_in_changes_between_members_as_percent_of_their_mean_size": 2.6}}}]}